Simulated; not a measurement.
{"material": "amorphous SiO₂/largely crystalline HfO₂ with an oxide layer of 50% Mg and 50% W, at 3.6×10¹⁴ cations/cm²", "family": "thinner and thicker dipole layers between amorphous silica and largely crystalline hafnia", "design": {"dopant": "Mg", "codopant": "W", "share": 50, "cations": 4}, "added_cations_1e14_per_cm2": {"Mg": 1.81, "W": 1.81}, "method": "Learned potentials made this structure. NEP89 quenched the two films, and PET-MAD relaxed them, and then, with every mass set to 25 u, melted the middle of the stack at 5000 K, held it at 3200 K for 4.5 ps, cooled it to 1400 K in 9 ps and then to 100 K, and relaxed it. r²SCAN at 500 eV (PAW, Γ point, dipole correction) then relaxed it for up to 12 steps, towards 0.12 eV/Å. Atoms tagged 0 stayed where the potentials put them, and those tagged 2 moved as one body. The undoped stacks' and crystalline oxides' values were calculated beforehand in the DFT code, with the same PAW files. A threshold shift is the vacuum step of a blank, which is the same stack with a layer of HfO₂, less this stack's. The blank's layer has as many cations as this one. What HSE06 adds to the blank is taken from a blank with eight. No cell was tested for whether bonds still join the silica to the hafnia.", "check_against_measurements": "At this dose the method failed its check. With La, Al and Y, mean shifts from the blank were 0.165 V off, where predicting no shift gives 0.166, though the three came out in the measured order. From the stack with no layer, which wasn't the check's zero, they were 0.05 V off. The measured values were interpolated or scaled from other doses, and the other elements and quantities are unchecked at this one. Measured with Mg alone, in other stacks: −0.2 V (Ritzenthaler et al., ICICDT 2015) and −0.5 V (Sato et al., VLSI Symposium 2008), both at unknown doses. No measured shift was compared for W.", "limits": "There is no silicon channel, gate metal or fixed charge, and the layer was put at the interface by hand. The potentials have no explicit long-range electrostatics. PET-MAD's energies favour large dipoles more than r²SCAN's do, so it probably exaggerates differences between layers. The slab's free faces can set its gap. The melt's height is fixed by an assumed volume for each oxide, which the added thickness mostly repeats.", "note": "This is one small glass. Its step scatters from glass to glass by 0.6 to 1.2 V, depending on the layer, so only the mean of many is a prediction. A state's shares are as the DFT code divides it among the atoms, and another division would give other shares.", "zero_of_the_shifts": "The blank only adds HfO₂ to HfO₂, which should shift nothing, yet its vacuum step lies 0.21 ± 0.05 V from that of the stack with no layer, for an unknown cause. So the zero of these shifts is unsure by about that much, and those from the blank were mostly more negative than the measured ones.", "threshold_shift_of_all_cells_V": {"mean": -0.209, "standard_error": 0.069, "cells": 128, "mean_from_the_stack_with_no_layer": 0.004}, "r2SCAN": {"vacuum_step_hafnia_less_silica_eV": -1.408, "slab_gap_eV": 3.223, "highest_filled_state_shares": {"O": 0.95, "Si": 0.0, "Hf": 0.04, "Mg": 0.0, "W": 0.0}, "lowest_empty_state_shares": {"O": 0.39, "Si": 0.0, "Hf": 0.05, "Mg": 0.0, "W": 0.55}, "threshold_shift_V": 0.236, "largest_force_left_eV_per_angstrom": 0.093, "dopants": {"Mg": {"effective_coordination_number": 3.93, "oxygen_bond_angstrom": 2.013, "share_of_its_oxygens_on_Si": 0.25, "share_of_its_oxygens_on_Hf": 0.5}, "W": {"effective_coordination_number": 4.7, "oxygen_bond_angstrom": 1.844, "share_of_its_oxygens_on_Si": 0.0, "share_of_its_oxygens_on_Hf": 0.7}}, "Si_O_Si_bridges": 47, "oxygens_on_one_Si": 2, "O_O_bonds": 0}, "structure_from_the_learned_potentials": {"cell_angstrom": [10.5, 10.5, 28.0], "elements": "O Si O Si O O O Si O O Si Si O O Si Si O Si O Si O O O O O O Si O O Si Si O Si O O O O O O O O O Si O Si Si Si Si O O O O O O O O Si Si O O O O Si Si O O Si O O O O Si O O Hf O Hf O O O O O O O Hf Hf O Hf O O O O O O O O O O O Hf O Hf O O O Hf Hf O Hf O Hf O O O O Hf O O O O O Hf Hf Hf O Hf O Hf O O O O O Hf Hf O Hf Hf Hf O Hf O Hf O O O Mg O O O O W W Mg O O", "tags": "100110101110011100010110001110011100100000011001011110001000101100111110121121111111111222122111222222212111222122212121222111112221211222211122111111111111", "positions_angstrom": [[6.127, 1.417, 12.246], [8.084, 5.656, 6.581], [2.458, 1.23, 7.777], [1.644, 0.737, 12.13], [4.056, 6.029, 9.874], [4.621, 7.228, 5.486], [2.436, 3.095, 9.83], [8.967, 0.831, 7.165], [4.181, 7.116, 12.179], [5.801, 8.03, 10.356], [2.857, 3.365, 11.37], [7.81, 8.662, 6.782], [7.625, 8.585, 8.415], [8.468, 6.915, 10.574], [3.156, 6.317, 11.196], [6.573, 9.164, 9.508], [8.011, 5.58, 8.209], [2.859, 3.557, 5.748], [8.404, 7.239, 6.254], [8.437, 6.959, 12.202], [5.014, 1.647, 7.223], [9.388, 8.136, 12.818], [9.617, 3.091, 12.576], [6.356, 9.006, 6.15], [0.539, 3.223, 7.945], [4.599, 8.04, 7.949], [5.934, 2.665, 11.229], [9.246, 4.472, 10.264], [6.874, 7.107, 12.611], [5.016, 5.669, 5.9], [3.93, 6.607, 8.375], [7.215, 10.108, 10.661], [1.245, 7.392, 9.207], [2.574, 4.92, 11.793], [9.648, 1.973, 6.216], [4.716, 5.544, 7.478], [1.23, 0.633, 10.528], [10.43, 6.488, 8.933], [6.643, 5.344, 5.816], [5.637, 10.237, 8.739], [2.336, 6.854, 8.133], [2.965, 3.714, 7.359], [6.07, 1.26, 8.37], [7.116, 3.728, 11.585], [5.593, 7.863, 11.964], [10.417, 3.417, 6.427], [4.815, 8.59, 6.42], [9.54, 9.736, 12.42], [9.85, 0.458, 8.459], [9.701, 9.686, 10.816], [8.163, 10.396, 13.001], [1.976, 2.36, 12.296], [1.863, 7.184, 10.714], [3.967, 4.629, 5.153], [7.546, 1.38, 7.723], [0.984, 8.976, 9.025], [6.76, 10.456, 12.178], [3.644, 0.997, 6.635], [3.87, 9.921, 6.205], [9.304, 4.615, 6.196], [4.46, 3.224, 11.526], [1.226, 3.705, 5.444], [9.028, 5.868, 9.452], [8.692, 4.098, 11.747], [8.76, 9.914, 6.377], [3.258, 1.998, 5.388], [0.19, 10.235, 9.655], [5.648, 9.353, 12.653], [6.018, 2.221, 9.671], [8.922, 5.476, 12.701], [10.086, 2.309, 17.266], [2.073, 2.758, 8.311], [8.676, 3.822, 15.321], [3.191, 9.084, 21.025], [8.39, 3.755, 17.292], [8.42, 7.695, 19.204], [1.439, 7.97, 21.311], [1.425, 2.4, 19.151], [4.868, 7.735, 18.903], [9.975, 10.204, 16.961], [1.464, 5.06, 18.957], [8.425, 5.217, 18.807], [1.332, 10.425, 18.762], [10.3, 4.827, 17.16], [3.041, 6.247, 18.683], [1.382, 3.511, 17.411], [5.106, 10.477, 18.891], [10.19, 0.057, 22.414], [8.438, 4.154, 22.84], [4.937, 4.154, 22.847], [2.602, 7.631, 14.249], [8.441, 1.348, 22.789], [1.441, 9.408, 22.837], [3.343, 9.57, 17.761], [2.838, 10.394, 12.689], [1.219, 5.338, 14.664], [10.188, 9.084, 21.024], [8.438, 9.406, 22.84], [4.939, 6.597, 22.79], [3.19, 5.304, 22.416], [10.186, 1.307, 20.829], [3.191, 0.053, 22.416], [1.436, 6.598, 22.782], [8.4, 2.483, 19.164], [1.435, 1.35, 22.786], [10.122, 1.04, 18.749], [10.231, 6.236, 18.678], [10.115, 7.687, 17.233], [6.689, 0.055, 22.416], [3.192, 3.834, 21.025], [8.437, 2.718, 21.314], [6.56, 4.906, 17.15], [6.685, 3.835, 21.026], [3.191, 1.307, 20.834], [4.94, 9.405, 22.843], [10.286, 3.92, 14.3], [6.684, 6.558, 20.834], [4.189, 5.467, 14.684], [6.687, 9.086, 21.024], [1.462, 7.651, 19.161], [10.189, 6.556, 20.829], [8.438, 7.97, 21.313], [6.688, 5.303, 22.418], [1.337, 8.973, 17.295], [4.987, 2.476, 19.198], [8.461, 8.935, 17.624], [8.43, 10.393, 19.024], [4.909, 3.673, 17.552], [1.442, 4.156, 22.839], [3.19, 6.557, 20.832], [4.942, 1.348, 22.792], [4.711, 9.022, 15.772], [8.44, 6.595, 22.784], [3.184, 0.911, 18.755], [6.645, 6.254, 18.668], [10.19, 3.832, 21.024], [4.939, 7.967, 21.315], [1.441, 2.718, 21.312], [10.19, 5.304, 22.413], [0.248, 0.198, 13.013], [6.769, 1.183, 18.709], [3.102, 4.776, 16.995], [4.938, 2.717, 21.316], [6.688, 1.309, 20.832], [6.711, 7.752, 17.248], [6.751, 10.176, 17.148], [0.418, 0.836, 15.49], [1.755, 9.955, 15.638], [4.825, 5.18, 18.938], [3.254, 2.242, 17.271], [0.966, 2.71, 15.274], [5.202, 9.087, 17.462], [2.723, 6.183, 15.222], [3.172, 9.501, 14.345], [6.621, 2.445, 17.168], [2.575, 7.211, 16.872]]}, "structure_after_r2SCAN": {"cell_angstrom": [10.5, 10.5, 28.0], "elements": "O Si O Si O O O Si O O Si Si O O Si Si O Si O Si O O O O O O Si O O Si Si O Si O O O O O O O O O Si O Si Si Si Si O O O O O O O O Si Si O O O O Si Si O O Si O O O O Si O O Hf O Hf O O O O O O O Hf Hf O Hf O O O O O O O O O O O Hf O Hf O O O Hf Hf O Hf O Hf O O O O Hf O O O O O Hf Hf Hf O Hf O Hf O O O O O Hf Hf O Hf Hf Hf O Hf O Hf O O O Mg O O O O W W Mg O O", "tags": "100110101110011100010110001110011100100000011001011110001000101100111110121121111111111222122111222222212111222122212121222111112221211222211122111111111111", "positions_angstrom": [[6.202, 1.449, 12.238], [8.084, 5.656, 6.581], [2.458, 1.23, 7.777], [1.55, 0.704, 12.106], [4.047, 6.031, 9.876], [4.621, 7.228, 5.486], [2.411, 3.072, 9.834], [8.967, 0.831, 7.165], [4.164, 7.122, 12.177], [5.806, 8.022, 10.346], [2.805, 3.327, 11.383], [7.81, 8.662, 6.782], [7.625, 8.585, 8.415], [8.425, 6.847, 10.575], [3.136, 6.304, 11.198], [6.569, 9.163, 9.503], [8.011, 5.58, 8.209], [2.859, 3.557, 5.748], [8.404, 7.239, 6.254], [8.372, 6.863, 12.196], [5.014, 1.647, 7.223], [9.357, 8.029, 12.784], [9.344, 2.907, 12.44], [6.356, 9.006, 6.15], [0.539, 3.223, 7.945], [4.599, 8.04, 7.949], [5.877, 2.66, 11.211], [9.254, 4.44, 10.222], [6.831, 7.102, 12.622], [5.016, 5.669, 5.9], [3.93, 6.607, 8.375], [7.217, 10.112, 10.652], [1.246, 7.392, 9.205], [2.563, 4.895, 11.77], [9.648, 1.973, 6.216], [4.716, 5.544, 7.478], [1.133, 0.645, 10.515], [10.43, 6.488, 8.933], [6.643, 5.344, 5.816], [5.637, 10.237, 8.739], [2.336, 6.854, 8.133], [2.965, 3.714, 7.359], [6.07, 1.26, 8.37], [6.982, 3.82, 11.433], [5.569, 7.874, 11.95], [10.417, 3.417, 6.427], [4.815, 8.59, 6.42], [9.473, 9.612, 12.337], [9.85, 0.458, 8.459], [9.655, 9.567, 10.746], [8.133, 10.281, 13.004], [1.936, 2.299, 12.294], [1.85, 7.177, 10.71], [3.967, 4.629, 5.153], [7.546, 1.38, 7.723], [0.984, 8.976, 9.025], [6.744, 10.456, 12.166], [3.644, 0.997, 6.635], [3.87, 9.921, 6.205], [9.304, 4.615, 6.196], [4.395, 3.136, 11.556], [1.226, 3.705, 5.444], [9.034, 5.849, 9.44], [8.573, 4.037, 11.635], [8.76, 9.914, 6.377], [3.258, 1.998, 5.388], [0.154, 10.207, 9.638], [5.617, 9.37, 12.609], [5.957, 2.203, 9.664], [8.776, 5.352, 12.688], [9.317, 1.744, 16.887], [2.073, 2.758, 8.311], [7.83, 3.183, 14.929], [2.413, 8.445, 20.613], [7.574, 3.097, 16.854], [7.67, 7.055, 18.781], [0.661, 7.33, 20.899], [0.676, 1.763, 18.752], [4.083, 7.09, 18.505], [9.22, 9.628, 16.579], [0.651, 4.444, 18.539], [7.711, 4.586, 18.324], [0.56, 9.806, 18.383], [9.619, 4.287, 16.529], [2.282, 5.612, 18.294], [0.694, 2.907, 17.032], [4.351, 9.83, 18.538], [9.411, -0.583, 22.002], [7.66, 3.515, 22.428], [4.159, 3.514, 22.435], [2.1, 7.141, 13.764], [7.663, 0.709, 22.377], [0.663, 8.769, 22.426], [2.586, 8.968, 17.384], [2.672, 10.248, 12.636], [0.771, 4.836, 14.265], [9.41, 8.445, 20.612], [7.66, 8.767, 22.428], [4.16, 5.958, 22.378], [2.412, 4.665, 22.004], [9.408, 0.668, 20.417], [2.413, -0.586, 22.004], [0.658, 5.959, 22.371], [7.618, 1.841, 18.763], [0.657, 0.71, 22.374], [9.349, 0.431, 18.338], [9.47, 5.631, 18.217], [9.354, 7.097, 16.804], [5.911, -0.585, 22.004], [2.413, 3.195, 20.613], [7.659, 2.079, 20.902], [5.779, 4.292, 16.763], [5.907, 3.196, 20.614], [2.413, 0.668, 20.422], [4.161, 8.766, 22.431], [9.632, 3.609, 14.319], [5.906, 5.919, 20.422], [3.727, 4.993, 14.534], [5.908, 8.446, 20.612], [0.695, 7.02, 18.736], [9.41, 5.917, 20.418], [7.66, 7.33, 20.902], [5.909, 4.664, 22.006], [0.567, 8.386, 16.908], [4.207, 1.834, 18.786], [7.702, 8.338, 17.218], [7.666, 9.758, 18.638], [4.145, 3.073, 17.158], [0.664, 3.517, 22.428], [2.412, 5.918, 20.42], [4.164, 0.709, 22.38], [4.005, 8.418, 15.411], [7.662, 5.956, 22.372], [2.414, 0.297, 18.362], [5.896, 5.626, 18.266], [9.412, 3.193, 20.612], [4.161, 7.328, 20.903], [0.662, 2.079, 20.9], [9.412, 4.665, 22.001], [0.129, 0.124, 12.931], [6.001, 0.556, 18.312], [2.378, 4.175, 16.669], [4.16, 2.078, 20.904], [5.909, 0.67, 20.42], [5.938, 7.142, 16.877], [5.985, 9.57, 16.763], [-0.256, 0.344, 15.096], [1.018, 9.369, 15.278], [4.08, 4.546, 18.58], [2.491, 1.612, 16.866], [0.333, 2.238, 15.025], [4.442, 8.474, 17.111], [2.202, 5.747, 14.825], [2.558, 9.03, 14.092], [5.856, 1.821, 16.768], [1.881, 6.643, 16.48]]}, "run_times": ["melt and quench of 2 cells with the learned potential PET-MAD, 64 runs (156 atoms): 2,168 to 6,032 s each on 4 vCPUs (AMD EPYC, Intel Xeon).", "r²SCAN relaxation, 128 runs (156 atoms): 76 to 901 s each on 16 vCPUs (AMD EPYC, Intel Xeon).", "HSE06 single point, 4 runs (156 atoms): 387 to 695 s each on 16 vCPUs (AMD EPYC)."]}